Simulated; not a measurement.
{"formula": "NiFeO(PO4)", "space_group": "Pnma", "property": "infrared spectrum", "method": {"name": "r²SCAN+U (U = 2.4 eV on Ni and 2.5 eV on Fe), from the harmonic vibrations at Γ and the Born charges, with those charges from Berry phases, and with the electronic permittivity in HSE06", "program": "dft", "known_error": "In our tests of r²SCAN on 200 measured infrared and Raman lines of 41 crystals, half of the frequencies were within 1.6% and nine in ten within 7%, soft ones worst, but no intensity was compared with a measurement; none of those tests was on a magnet."}, "notes": ["In our tests HSE06's electronic permittivity was 5% below the measured one in MnO, and 7 to 25% below PBEsol+U's in four oxides.", "By symmetry, the optical modes are 13Ag + 8B1g + 13B2g + 8B3g, seen in Raman spectra alone; 15B1u + 10B2u + 15B3u, seen in infrared spectra alone; and 11Au, seen in neither.", "Only a few kinds of bond are examined in naming a mode's motion, so it may also stretch others.", "The lines are at their harmonic, transverse frequencies. Stability away from Γ wasn't calculated. Intensities are areas, averaged over directions and for a mole of the formula as it's written. A relative one has the largest as 100, and is null where symmetry forbids the line. Brackets give the direction of the field that is absorbed. Only the main shares of the kinetic energy are given.", "The remaining notes are on the crystal's structure and ground state.", "In our tests on oxides, the gap in r²SCAN with a U missed measured ones by 0.5 eV on average, and was about as often too wide as too narrow.", "r²SCAN+U can choose the wrong magnetic order, or give one to a crystal that really has none."], "values": {"infrared_active_lines": 40, "strongest_line_cm-1": 1017, "its_intensity_km_per_mol": 1324, "total_intensity_km_per_mol": 7219, "highest_polar_longitudinal_frequency_cm-1": 1191, "lines": [{"frequency_cm-1": 94, "symmetry": "B3u (∥ a)", "relative_intensity": 0, "raman_active": false, "kinetic_energy": "Fe 46%, O 26%, Ni 15%"}, {"frequency_cm-1": 106, "symmetry": "Au", "relative_intensity": null, "raman_active": false, "kinetic_energy": "O 62%, Fe 19%"}, {"frequency_cm-1": 112, "symmetry": "Ag", "relative_intensity": null, "raman_active": true, "kinetic_energy": "Fe 42%, O 38%, P 20%"}, {"frequency_cm-1": 116, "symmetry": "B3g", "relative_intensity": null, "raman_active": true, "kinetic_energy": "O 92%", "motion": "turns PO₄ groups"}, {"frequency_cm-1": 124, "symmetry": "B2g", "relative_intensity": null, "raman_active": true, "kinetic_energy": "O 57%, Fe 39%"}, {"frequency_cm-1": 134, "symmetry": "B1u (∥ c)", "relative_intensity": 0, "raman_active": false, "kinetic_energy": "Ni 37%, Fe 29%, O 25%"}, {"frequency_cm-1": 147, "symmetry": "B1g", "relative_intensity": null, "raman_active": true, "kinetic_energy": "Fe 56%, O 35%"}, {"frequency_cm-1": 148, "symmetry": "B1u (∥ c)", "relative_intensity": 1, "raman_active": false, "kinetic_energy": "O 60%, Ni 31%", "motion": "turns PO₄ groups"}, {"frequency_cm-1": 152, "symmetry": "Au", "relative_intensity": null, "raman_active": false, "kinetic_energy": "Ni 65%, O 24%"}, {"frequency_cm-1": 157, "symmetry": "B1g", "relative_intensity": null, "raman_active": true, "kinetic_energy": "O 88%", "motion": "turns PO₄ groups"}, {"frequency_cm-1": 160, "symmetry": "B2u (∥ b)", "relative_intensity": 0, "raman_active": false, "kinetic_energy": "O 49%, Ni 48%"}, {"frequency_cm-1": 160, "symmetry": "B3g", "relative_intensity": null, "raman_active": true, "kinetic_energy": "Fe 61%, O 26%"}, {"frequency_cm-1": 166, "symmetry": "B2u (∥ b)", "relative_intensity": 0, "raman_active": false, "kinetic_energy": "Ni 67%, Fe 20%"}, {"frequency_cm-1": 173, "symmetry": "Au", "relative_intensity": null, "raman_active": false, "kinetic_energy": "Ni 77%, O 20%"}, {"frequency_cm-1": 176, "symmetry": "Au", "relative_intensity": null, "raman_active": false, "kinetic_energy": "Ni 42%, O 29%, Fe 29%"}, {"frequency_cm-1": 178, "symmetry": "Ag", "relative_intensity": null, "raman_active": true, "kinetic_energy": "Fe 78%, O 19%"}, {"frequency_cm-1": 194, "symmetry": "B2u (∥ b)", "relative_intensity": 2, "raman_active": false, "kinetic_energy": "Ni 60%, O 34%"}, {"frequency_cm-1": 199, "symmetry": "Ag", "relative_intensity": null, "raman_active": true, "kinetic_energy": "O 54%, Fe 35%"}, {"frequency_cm-1": 199, "symmetry": "B2g", "relative_intensity": null, "raman_active": true, "kinetic_energy": "O 71%, P 23%", "motion": "shifts PO₄ groups"}, {"frequency_cm-1": 203, "symmetry": "B1u (∥ c)", "relative_intensity": 0, "raman_active": false, "kinetic_energy": "Ni 62%, O 16%"}, {"frequency_cm-1": 207, "symmetry": "B3u (∥ a)", "relative_intensity": 14, "raman_active": false, "kinetic_energy": "Fe 69%, O 16%"}, {"frequency_cm-1": 216, "symmetry": "Au", "relative_intensity": null, "raman_active": false, "kinetic_energy": "Ni 56%, O 28%"}, {"frequency_cm-1": 217, "symmetry": "B3u (∥ a)", "relative_intensity": 2, "raman_active": false, "kinetic_energy": "Ni 47%, O 45%"}, {"frequency_cm-1": 218, "symmetry": "B3u (∥ a)", "relative_intensity": 5, "raman_active": false, "kinetic_energy": "Ni 57%, O 38%"}, {"frequency_cm-1": 220, "symmetry": "B1u (∥ c)", "relative_intensity": 0, "raman_active": false, "kinetic_energy": "O 43%, Ni 39%"}, {"frequency_cm-1": 241, "symmetry": "B2u (∥ b)", "relative_intensity": 0, "raman_active": false, "kinetic_energy": "Ni 61%, O 23%"}, {"frequency_cm-1": 249, "symmetry": "B2g", "relative_intensity": null, "raman_active": true, "kinetic_energy": "O 69%, P 23%", "motion": "shifts PO₄ groups"}, {"frequency_cm-1": 256, "symmetry": "Ag", "relative_intensity": null, "raman_active": true, "kinetic_energy": "O 80%, P 16%"}, {"frequency_cm-1": 266, "symmetry": "B3u (∥ a)", "relative_intensity": 0, "raman_active": false, "kinetic_energy": "Ni 80%, O 20%"}, {"frequency_cm-1": 269, "symmetry": "B3g", "relative_intensity": null, "raman_active": true, "kinetic_energy": "O 89%", "motion": "turns PO₄ groups"}, {"frequency_cm-1": 290, "symmetry": "B2g", "relative_intensity": null, "raman_active": true, "kinetic_energy": "Fe 78%, O 22%"}, {"frequency_cm-1": 293, "symmetry": "B3u (∥ a)", "relative_intensity": 11, "raman_active": false, "kinetic_energy": "Ni 45%, O 41%"}, {"frequency_cm-1": 297, "symmetry": "B1g", "relative_intensity": null, "raman_active": true, "kinetic_energy": "O 79%, Fe 17%"}, {"frequency_cm-1": 301, "symmetry": "Ag", "relative_intensity": null, "raman_active": true, "kinetic_energy": "O 70%, Fe 21%"}, {"frequency_cm-1": 308, "symmetry": "B2g", "relative_intensity": null, "raman_active": true, "kinetic_energy": "O 47%, Fe 45%"}, {"frequency_cm-1": 309, "symmetry": "B1u (∥ c)", "relative_intensity": 21, "raman_active": false, "kinetic_energy": "Ni 42%, O 42%"}, {"frequency_cm-1": 313, "symmetry": "Au", "relative_intensity": null, "raman_active": false, "kinetic_energy": "O 59%, Ni 30%"}, {"frequency_cm-1": 320, "symmetry": "B3u (∥ a)", "relative_intensity": 0, "raman_active": false, "kinetic_energy": "O 46%, Fe 28%, P 21%"}, {"frequency_cm-1": 324, "symmetry": "B2u (∥ b)", "relative_intensity": 9, "raman_active": false, "kinetic_energy": "O 67%, Ni 23%"}, {"frequency_cm-1": 333, "symmetry": "B1u (∥ c)", "relative_intensity": 2, "raman_active": false, "kinetic_energy": "O 37%, Fe 36%, Ni 26%"}, {"frequency_cm-1": 352, "symmetry": "B2u (∥ b)", "relative_intensity": 29, "raman_active": false, "kinetic_energy": "O 85%"}, {"frequency_cm-1": 354, "symmetry": "B1u (∥ c)", "relative_intensity": 0, "raman_active": false, "kinetic_energy": "Fe 63%, Ni 28%"}, {"frequency_cm-1": 359, "symmetry": "B3g", "relative_intensity": null, "raman_active": true, "kinetic_energy": "O 98%"}, {"frequency_cm-1": 360, "symmetry": "Ag", "relative_intensity": null, "raman_active": true, "kinetic_energy": "O 92%"}, {"frequency_cm-1": 366, "symmetry": "B3u (∥ a)", "relative_intensity": 0, "raman_active": false, "kinetic_energy": "O 90%"}, {"frequency_cm-1": 373, "symmetry": "Au", "relative_intensity": null, "raman_active": false, "kinetic_energy": "O 87%"}, {"frequency_cm-1": 387, "symmetry": "B2g", "relative_intensity": null, "raman_active": true, "kinetic_energy": "O 91%"}, {"frequency_cm-1": 388, "symmetry": "B1u (∥ c)", "relative_intensity": 26, "raman_active": false, "kinetic_energy": "O 88%"}, {"frequency_cm-1": 392, "symmetry": "B3g", "relative_intensity": null, "raman_active": true, "kinetic_energy": "O 70%, Fe 25%", "motion": "stretches Fe–O"}, {"frequency_cm-1": 396, "symmetry": "B1g", "relative_intensity": null, "raman_active": true, "kinetic_energy": "O 97%", "motion": "bends PO₄ groups"}, {"frequency_cm-1": 396, "symmetry": "B2u (∥ b)", "relative_intensity": 25, "raman_active": false, "kinetic_energy": "O 84%"}, {"frequency_cm-1": 400, "symmetry": "Au", "relative_intensity": null, "raman_active": false, "kinetic_energy": "O 74%, Fe 19%", "motion": "stretches Fe–O"}, {"frequency_cm-1": 409, "symmetry": "B1g", "relative_intensity": null, "raman_active": true, "kinetic_energy": "O 77%, Fe 20%", "motion": "stretches Fe–O"}, {"frequency_cm-1": 418, "symmetry": "B1g", "relative_intensity": null, "raman_active": true, "kinetic_energy": "O 91%"}, {"frequency_cm-1": 426, "symmetry": "B2u (∥ b)", "relative_intensity": 0, "raman_active": false, "kinetic_energy": "O 84%"}, {"frequency_cm-1": 438, "symmetry": "Au", "relative_intensity": null, "raman_active": false, "kinetic_energy": "O 89%"}, {"frequency_cm-1": 448, "symmetry": "Ag", "relative_intensity": null, "raman_active": true, "kinetic_energy": "O 94%", "motion": "bends PO₄ groups"}, {"frequency_cm-1": 457, "symmetry": "B3g", "relative_intensity": null, "raman_active": true, "kinetic_energy": "O 93%"}, {"frequency_cm-1": 465, "symmetry": "B1u (∥ c)", "relative_intensity": 0, "raman_active": false, "kinetic_energy": "O 91%", "motion": "bends PO₄ groups"}, {"frequency_cm-1": 465, "symmetry": "B2g", "relative_intensity": null, "raman_active": true, "kinetic_energy": "O 85%", "motion": "bends PO₄ groups"}, {"frequency_cm-1": 480, "symmetry": "B3u (∥ a)", "relative_intensity": 23, "raman_active": false, "kinetic_energy": "O 89%", "motion": "bends PO₄ groups"}, {"frequency_cm-1": 542, "symmetry": "Ag", "relative_intensity": null, "raman_active": true, "kinetic_energy": "O 82%", "motion": "stretches Fe–O"}, {"frequency_cm-1": 567, "symmetry": "B3u (∥ a)", "relative_intensity": 2, "raman_active": false, "kinetic_energy": "O 60%, P 33%", "motion": "bends PO₄ groups"}, {"frequency_cm-1": 582, "symmetry": "Au", "relative_intensity": null, "raman_active": false, "kinetic_energy": "O 68%, P 27%", "motion": "bends PO₄ groups"}, {"frequency_cm-1": 585, "symmetry": "Ag", "relative_intensity": null, "raman_active": true, "kinetic_energy": "O 67%, P 27%", "motion": "bends PO₄ groups"}, {"frequency_cm-1": 586, "symmetry": "B3u (∥ a)", "relative_intensity": 58, "raman_active": false, "kinetic_energy": "O 92%", "motion": "stretches Fe–O"}, {"frequency_cm-1": 588, "symmetry": "B1u (∥ c)", "relative_intensity": 1, "raman_active": false, "kinetic_energy": "O 74%, P 21%", "motion": "bends PO₄ groups"}, {"frequency_cm-1": 589, "symmetry": "B1g", "relative_intensity": null, "raman_active": true, "kinetic_energy": "O 72%, P 25%", "motion": "bends PO₄ groups"}, {"frequency_cm-1": 589, "symmetry": "B2u (∥ b)", "relative_intensity": 7, "raman_active": false, "kinetic_energy": "O 65%, P 29%", "motion": "bends PO₄ groups"}, {"frequency_cm-1": 591, "symmetry": "B3g", "relative_intensity": null, "raman_active": true, "kinetic_energy": "O 71%, P 28%", "motion": "bends PO₄ groups"}, {"frequency_cm-1": 595, "symmetry": "B2g", "relative_intensity": null, "raman_active": true, "kinetic_energy": "O 89%", "motion": "stretches Fe–O"}, {"frequency_cm-1": 608, "symmetry": "B2g", "relative_intensity": null, "raman_active": true, "kinetic_energy": "O 67%, P 27%", "motion": "bends PO₄ groups"}, {"frequency_cm-1": 612, "symmetry": "B1u (∥ c)", "relative_intensity": 10, "raman_active": false, "kinetic_energy": "O 73%, P 24%", "motion": "bends PO₄ groups"}, {"frequency_cm-1": 618, "symmetry": "B3u (∥ a)", "relative_intensity": 7, "raman_active": false, "kinetic_energy": "O 75%, P 24%", "motion": "bends PO₄ groups"}, {"frequency_cm-1": 624, "symmetry": "Ag", "relative_intensity": null, "raman_active": true, "kinetic_energy": "O 80%, P 19%", "motion": "bends PO₄ groups"}, {"frequency_cm-1": 629, "symmetry": "B1u (∥ c)", "relative_intensity": 2, "raman_active": false, "kinetic_energy": "O 86%", "motion": "stretches Fe–O"}, {"frequency_cm-1": 643, "symmetry": "B2g", "relative_intensity": null, "raman_active": true, "kinetic_energy": "O 80%, P 16%", "motion": "bends PO₄ groups"}, {"frequency_cm-1": 981, "symmetry": "B3u (∥ a)", "relative_intensity": 28, "raman_active": false, "kinetic_energy": "O 83%, P 17%", "motion": "stretches P–O"}, {"frequency_cm-1": 987, "symmetry": "Ag", "relative_intensity": null, "raman_active": true, "kinetic_energy": "O 69%, P 31%", "motion": "stretches P–O antisymmetrically"}, {"frequency_cm-1": 987, "symmetry": "B1u (∥ c)", "relative_intensity": 17, "raman_active": false, "kinetic_energy": "O 76%, P 24%", "motion": "stretches P–O"}, {"frequency_cm-1": 988, "symmetry": "B2g", "relative_intensity": null, "raman_active": true, "kinetic_energy": "O 92%", "motion": "stretches P–O"}, {"frequency_cm-1": 1015, "symmetry": "Ag", "relative_intensity": null, "raman_active": true, "kinetic_energy": "O 87%", "motion": "stretches P–O"}, {"frequency_cm-1": 1015, "symmetry": "Au", "relative_intensity": null, "raman_active": false, "kinetic_energy": "O 61%, P 39%", "motion": "stretches P–O antisymmetrically"}, {"frequency_cm-1": 1016, "symmetry": "B1u (∥ c)", "relative_intensity": 27, "raman_active": false, "kinetic_energy": "O 79%, P 20%", "motion": "stretches P–O"}, {"frequency_cm-1": 1017, "symmetry": "B2u (∥ b)", "relative_intensity": 100, "raman_active": false, "kinetic_energy": "O 61%, P 39%", "motion": "stretches P–O antisymmetrically"}, {"frequency_cm-1": 1024, "symmetry": "B3g", "relative_intensity": null, "raman_active": true, "kinetic_energy": "O 61%, P 39%", "motion": "stretches P–O antisymmetrically"}, {"frequency_cm-1": 1033, "symmetry": "B1g", "relative_intensity": null, "raman_active": true, "kinetic_energy": "O 60%, P 40%", "motion": "stretches P–O antisymmetrically"}, {"frequency_cm-1": 1038, "symmetry": "B3u (∥ a)", "relative_intensity": 32, "raman_active": false, "kinetic_energy": "O 76%, P 24%", "motion": "stretches P–O"}, {"frequency_cm-1": 1075, "symmetry": "B2g", "relative_intensity": null, "raman_active": true, "kinetic_energy": "O 63%, P 36%", "motion": "stretches P–O antisymmetrically"}, {"frequency_cm-1": 1082, "symmetry": "Ag", "relative_intensity": null, "raman_active": true, "kinetic_energy": "O 68%, P 32%", "motion": "stretches P–O antisymmetrically"}, {"frequency_cm-1": 1089, "symmetry": "B2g", "relative_intensity": null, "raman_active": true, "kinetic_energy": "O 66%, P 34%", "motion": "stretches P–O antisymmetrically"}, {"frequency_cm-1": 1118, "symmetry": "B1u (∥ c)", "relative_intensity": 52, "raman_active": false, "kinetic_energy": "O 66%, P 34%", "motion": "stretches P–O antisymmetrically"}, {"frequency_cm-1": 1123, "symmetry": "B3u (∥ a)", "relative_intensity": 25, "raman_active": false, "kinetic_energy": "O 66%, P 33%", "motion": "stretches P–O antisymmetrically"}]}, "structure": {"cell": {"a": 7.203, "b": 6.402, "c": 7.507}, "sites": [["Ni", "4a", 0, 0, 0], ["Fe", "4c", 0.1426, 0.25, 0.2924], ["P", "4c", 0.3699, 0.25, 0.8567], ["O", "4c", 0.0421, 0.25, 0.5268], ["O", "4c", 0.1923, 0.25, 0.9725], ["O", "4c", 0.3976, 0.25, 0.3535], ["O", "8d", 0.1327, 0.5568, 0.235]], "relaxed_in": "r²SCAN+U (U = 2.4 eV on Ni and 2.5 eV on Fe)", "starting_structure": "a measured one from the Crystallography Open Database"}, "ground_state": {"method": "r²SCAN+U", "program": "dft", "energy_above_hull_meV_per_atom": 0, "magnetic_order": "antiferromagnetic"}, "notes_on_the_results": {"notes": ["The Born charges, as means over directions and each element's atoms, are 2.13 for Ni, 3.80 for Fe, 4.20 for P and −2.03 for O. A line's dipole needn't follow from the mean Born charges, since their principal values run from 3.24 to 4.70 for Fe and from −3.54 to −1.09 for O."]}, "run_times": {"this_property": ["r²SCAN+U finite-difference Γ-point phonons with their ground state (32 atoms, 48 k-points, spin-polarised): 60 min on 16 vCPUs (AMD EPYC).", "r²SCAN+U single point with Berry-phase polarisation, 30 runs (32 atoms, 80 k-points, spin-polarised): 2.0 to 4.8 min each on 16 vCPUs (AMD EPYC), summing to 1.8 h.", "HSE06 single point (32 atoms, 3×3×3 k-mesh, spin-polarised): 97 s on 16 vCPUs (AMD EPYC).", "HSE06 DFPT permittivity and Born charges with their ground state (32 atoms, 3×3×3 k-mesh, spin-polarised): 29 min on 32 vCPUs (AMD EPYC).", "Together these used 60 vCPU-hours."]}}